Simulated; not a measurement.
{"formula": "Mg2SnS4", "space_group": "Pnma", "property": "lattice thermal conductivity", "of": {"temperature_K": 600}, "method": {"name": "the phonons' Boltzmann equation with three-phonon, four-phonon and isotope scattering, and wave-like tunnelling between branches, on forces from r²SCAN", "program": "The DFT code, phono3py 4.13 and FourPhonon 1.3, with our own scripts for the force constants", "known_error": "In our test of r²SCAN near 300 K on 7 crystals with such strongly damped phonons, it was typically a factor of 1.4 from the measured value, and mostly too low."}, "notes": ["The crystal is taken as perfectly ordered, and any mixing of its elements on one kind of site, as in a solid solution, would usually lower the conductivity, and greatly if their masses differ widely.", "The conductivity is a mean over directions, for the perfect lattice as it is at 0 K, whether or not that survives to this temperature.", "The force constants were fitted to the forces in 50 randomly displaced supercells, with Born charges found by perturbation theory with r²SCAN.", "The strongest bonds set the cubic forces' share, which says little of a loosely held atom.", "The carriers' medians are weighted by the heat that each mode carries, and that of the free path needn't be the product of the other two. These medians follow whichever modes still carry the heat, so more scattering can raise them.", "Branches are counted from the lowest at each wavevector.", "The phonons' mesh has 189 wavevectors, and a listed mode's share of the heat is that of all its equivalent wavevectors together. The modes nearest Γ also stand for the longer waves that the mesh misses, so their shares, and those of the lowest frequencies, depend on the mesh.", "Tunnelling between branches is in the conductivity, and is left out of the shares of the heat and of the medians.", "The grains' walls are taken to scatter every phonon. The values by axis within one grain have the bulk crystal's tunnelling.", "An element's sites are numbered in the order in which the structure lists them.", "Wavevectors q are in the reciprocal axes of the conventional cell.", "The values leave out spin–orbit coupling.", "The remaining notes are on the crystal's structure and ground state.", "The gap in r²SCAN is typically 20 to 30% too narrow, by our tests."], "caution": "Some of these results are doubtful; see the notes after them.", "structure": {"cell": {"a": 13.011, "b": 7.541, "c": 6.242}, "sites": [["Mg", "4a", 0, 0, 0], ["Mg", "4c", 0.2306, 0.25, 0.4987], ["Sn", "4c", 0.41, 0.25, 0.9247], ["S", "4c", 0.0752, 0.25, 0.7511], ["S", "4c", 0.4078, 0.25, 0.3036], ["S", "8d", 0.1683, 0.5041, 0.2428]], "relaxed_in": "r²SCAN", "starting_structure": "a calculated one from the Materials Project"}, "values": {"conductivity_W_per_m_K": 1.5, "conductivity_by_axis_W_per_m_K": {"a": 1.1, "b": 1.5, "c": 1.8}, "isotopically_pure_conductivity_W_per_m_K": 1.5, "conductivity_in_100_nm_grains_W_per_m_K": 1.2, "conductivity_by_axis_within_one_100_nm_grain_W_per_m_K": {"a": 0.93, "b": 1.3, "c": 1.4}, "frequency_below_which_heat_is_carried_in_100_nm_grains_cm-1": {"50%": 53, "90%": 142}, "percent_of_heat_by_the_lowest_three_branches_in_100_nm_grains": 57, "lattice_thermal_diffusivity_mm2_per_s": 0.8, "isochoric_heat_capacity_MJ_per_m3_K": 1.84, "heat_carriers": {"median_free_path_nm": 15, "median_speed_km_per_s": 2.7, "median_lifetime_ps": 5.4, "percent_of_heat_capacity_that_carries_half_the_heat": 0.6}, "frequency_below_which_heat_is_carried_cm-1": {"50%": 46, "90%": 125}, "percent_of_heat_by_frequency_cm-1": {"0 to 40": 38, "40 to 60": 32, "60 to 80": 11, "80 to 100": 5, "100 to 120": 3, "120 to 140": 3, "140 to 160": 1, "160 to 180": 1, "180 to 200": 1, "over 200": 5}, "percent_of_heat_by_branch": {"1": 17, "2": 28, "3": 17, "4": 7, "5": 8, "6": 1, "7 to 84": 23}, "modes_that_carry_the_most_heat": [{"branch": 3, "at": "q = (0, 0, 1/9)", "equivalent_wavevectors": 2, "frequency_cm-1": 38, "speed_km_per_s": 6.3, "lifetime_ps": 17, "percent_of_heat": 6.4}, {"branch": 2, "at": "q = (0, 1/7, 1/9)", "equivalent_wavevectors": 4, "frequency_cm-1": 30, "speed_km_per_s": 3.3, "lifetime_ps": 26, "percent_of_heat": 5.2}, {"branch": 2, "at": "q = (1/3, 0, 1/9)", "equivalent_wavevectors": 4, "frequency_cm-1": 35, "speed_km_per_s": 3.1, "lifetime_ps": 17, "percent_of_heat": 3.9}, {"branch": 3, "at": "q = (0, 1/7, 0)", "equivalent_wavevectors": 2, "frequency_cm-1": 32, "speed_km_per_s": 4.9, "lifetime_ps": 14, "percent_of_heat": 3.5}, {"branch": 2, "at": "q = (1/3, 1/7, 1/9)", "equivalent_wavevectors": 8, "frequency_cm-1": 39, "speed_km_per_s": 3.0, "lifetime_ps": 9.2, "percent_of_heat": 3.3}, {"branch": 3, "at": "q = (0, 1/7, 1/9)", "equivalent_wavevectors": 4, "frequency_cm-1": 46, "speed_km_per_s": 5.2, "lifetime_ps": 6.2, "percent_of_heat": 3.0}, {"branch": 5, "at": "q = (1/3, 0, 1/9)", "equivalent_wavevectors": 4, "frequency_cm-1": 53, "speed_km_per_s": 4.7, "lifetime_ps": 5.5, "percent_of_heat": 2.9}, {"branch": 4, "at": "q = (1/3, 0, 0)", "equivalent_wavevectors": 2, "frequency_cm-1": 43, "speed_km_per_s": 4.5, "lifetime_ps": 8.5, "percent_of_heat": 2.8}], "heat_capacity_weighted_anharmonic_linewidth_percent_of_frequency": 5.4, "cubic_forces_at_classical_thermal_displacements_percent_of_harmonic": 26, "four_phonon_percent_of_heat_carrying_phonons_scattering": 12, "tunnelling_percent_of_conductivity": 25}, "ground_state": {"method": "r²SCAN", "program": "dft", "energy_above_hull_meV_per_atom": 10, "magnetic_order": "none"}, "notes_on_the_results": {"notes": ["The conductivity would be 11% higher without four-phonon scattering, and unchanged in the relaxation-time approximation.", "Our own correction for the longest sound waves, which phono3py's mesh samples poorly, gives 12% of the conductivity.", "Tunnelling isn't calculated again for the mean values without four-phonon scattering, with one isotope of each element and in grains, but is held at 0.36 W/(m K).", "By the fitted force constants, the lowest optical mode at Γ is 51 cm⁻¹, moving the atoms mostly along b, with 55% of its kinetic energy on Sn, 35% on S (17% on S3 and 11% on S1) and 10% on Mg; and the lowest mode of the waves that double the cell, at q = (1/2, 0, 0), is 34 cm⁻¹, moving the atoms mostly along b, with 45% of its kinetic energy on Sn, 40% on S (21% on S3 and 10% on S1) and 15% on Mg. Under 40 cm⁻¹ the fit can be off by tens of cm⁻¹, and can hide a weak instability.", "At 600 K its phonons are strongly damped. Heat then also shifts their frequencies, which is left out, and can change the value by a third or more.", "A separate calculation of its harmonic spectrum, by frozen waves, found no imaginary mode at its own wavevectors."]}, "run_times": {"this_property": ["Drawing of randomly displaced supercells: 3 s on 4 vCPUs (Intel Xeon).", "r²SCAN single point, 54 runs: from 19 s (84 atoms, 6 k-points) to 61 s (140 atoms, 6 k-points) on 16 vCPUs (AMD EPYC), summing to 30 min.", "r²SCAN DFPT permittivity and Born charges with their ground state (28 atoms, 24 k-points, further k-points of its own for the field's response): 74 s on 16 vCPUs (AMD EPYC).", "phono3py and FourPhonon, phonon Boltzmann transport with three-phonon scattering and randomly sampled four-phonon processes, after a fit of force constants to given forces (28 atoms, 189 three-phonon q-points): 7.4 min on 16 vCPUs (AMD EPYC).", "Together these used 10 vCPU-hours."]}}